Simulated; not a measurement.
{"formula": "HfZr2Ni2Pd2As4", "space_group": "Pm", "property": "relaxed structure and formation energy", "method": {"name": "r²SCAN", "program": "dft", "known_error": "On compounds other than oxides and halides in our tests, it missed measured formation enthalpies by 0.06 eV per atom and volumes by 1.6% on average. Its competing phases and elements may have used any of our builds. Put on one zero, their energies agreed within 0.13 meV per atom in nine of ten, but about one magnetic run in fifty ended in another state."}, "notes": ["A learned potential took the relaxation's first steps, and DFT finished it. No distortion of lower symmetry was looked for, except any that an order of spins or orbitals brings, so the crystal may be unstable against one.", "The values with spin–orbit coupling rest on a further run, with no atom moved. All the others leave it out.", "The hull is built from a list of measured and predicted phases of these elements, in the same method. Most of those were relaxed by a learned potential and then loosely by DFT, which in a few left the potential's cell as it was.", "In our tests the cohesive energies of 22 transition metals missed by 0.4 eV per atom on average, and a compound carries its elements' errors in proportion.", "The states at the Fermi level are averaged over about 0.1 eV.", "A label such as Zr1 counts that element's sites, in the structure's order.", "The formation energy is relative to hcp Hf, ω-Zr (lower in r²SCAN than its usual form), ferromagnetic fcc Ni, fcc Pd (ferromagnetic in r²SCAN, unlike the real metal; the moments lower that metal by about 10 meV per Pd atom) and black As (not its usual form).", "Our list of phases has no other structure of this formula, so none was compared."], "values": {"formation_energy_eV_per_atom": -0.863, "energy_above_hull_meV_per_atom": 28, "cohesive_energy_eV_per_atom": 5.11, "band_gap_eV": 0.0, "states_at_fermi_level_per_eV_per_atom": 0.12, "unenhanced_sommerfeld_coefficient_mJ_per_K2_per_mol_of_atoms": 0.28, "density_g_per_cm3": 8.77, "volume_Å3_per_atom": 17.06, "magnetic_order": "none", "formation_energy_with_spin_orbit_eV_per_atom": -0.861, "band_gap_with_spin_orbit_eV": 0.0, "states_at_fermi_level_with_spin_orbit_per_eV_per_atom": 0.12, "dimensions_of_bonding": 3, "is_polar": true, "nearest_neighbours_Å": {"Ni–As": 2.35, "Pd–As": 2.55, "Zr–As": 2.66, "Hf–As": 2.75}, "neighbours": {"Hf": "5 As (1 at 2.75, 2 at 2.76 and 2 at 2.78 Å), 3 Pd (1 at 2.95 and 2 at 2.98 Å), 3 Ni (2 at 3.01 and 1 at 3.04 Å) and 4 Zr (3 at 3.38 and 1 at 3.43 Å)", "Zr1": "5 As (2 at 2.66, 1 at 2.67 and 2 at 2.82 Å), 3 Ni (1 at 2.91 and 2 at 2.97 Å), 3 Pd (2 at 2.96 and 1 at 3.21 Å) and 2 Hf at 3.38 and 3.43 Å [1 more As at 3.62 Å]", "Zr2": "5 As (1 at 2.75, 2 at 2.79 and 2 at 2.84 Å), 3 Pd (2 at 2.89 and 1 at 2.91 Å), 3 Ni at 3.05 Å and 2 Hf at 3.38 Å", "Ni1": "4 As (3 at 2.35 and 1 at 2.44 Å), 2 Ni at 2.83 Å, 3 Zr (1 at 2.91 and 2 at 3.05 Å) and 1 Hf at 3.04 Å [NiAs₄ tetrahedron, angles 92 to 117°]", "Ni2": "4 As (2 at 2.37, 1 at 2.44 and 1 at 2.47 Å), 2 Ni at 2.83 Å, 3 Zr (2 at 2.97 and 1 at 3.05 Å) and 2 Hf at 3.01 Å [NiAs₄ tetrahedron, angles 97 to 117°]", "Pd1": "4 As (1 at 2.55, 2 at 2.57 and 1 at 2.78 Å), 2 Pd at 2.81 Å, 3 Zr (2 at 2.89 and 1 at 3.21 Å) and 1 Hf at 2.95 Å [PdAs₄ tetrahedron, angles 97 to 116°]", "Pd2": "4 As (1 at 2.56, 2 at 2.62 and 1 at 2.68 Å), 2 Pd at 2.81 Å, 3 Zr (1 at 2.91 and 2 at 2.96 Å) and 2 Hf at 2.98 Å [PdAs₄ tetrahedron, angles 94 to 117°]", "As1": "3 Ni (2 at 2.37 and 1 at 2.44 Å), 1 Pd at 2.55 Å, 1 Hf at 2.75 Å and 2 Zr at 2.79 Å", "As2": "1 Ni at 2.35 Å, 3 Pd (2 at 2.62 and 1 at 2.78 Å) and 3 Zr (1 at 2.67 and 2 at 2.84 Å)", "As3": "1 Ni at 2.44 Å, 3 Pd (2 at 2.57 and 1 at 2.68 Å), 2 Zr at 2.66 Å and 2 Hf at 2.76 Å", "As4": "3 Ni (2 at 2.35 and 1 at 2.47 Å), 1 Pd at 2.56 Å, 3 Zr (1 at 2.75 and 2 at 2.82 Å) and 2 Hf at 2.78 Å"}, "shortest_distances_of_other_pairs_Å": {"Hf–Hf": 3.85, "Zr–Zr": 3.85}, "lowest_mixture_of_other_formulas": [{"formula": "Zr2Ni3As3", "space_group": "Pnma", "share_of_atoms": 0.485, "formation_energy_eV_per_atom": -0.861, "structure_is_from": "OQMD"}, {"formula": "Hf3Pd4As4", "space_group": "Pm", "share_of_atoms": 0.302, "formation_energy_eV_per_atom": -0.847, "structure_is_from": "OQMD"}, {"formula": "Zr3Pd4As4", "space_group": "Pm", "share_of_atoms": 0.127, "formation_energy_eV_per_atom": -0.934, "structure_is_from": "OQMD"}, {"formula": "ZrAs", "space_group": "P6_3/mmc", "share_of_atoms": 0.052, "formation_energy_eV_per_atom": -1.332, "structure_is_from": "the Materials Project"}, {"formula": "HfPd3", "space_group": "P6_3/mmc", "share_of_atoms": 0.035, "formation_energy_eV_per_atom": -0.881, "structure_is_from": "the Materials Project"}], "energy_above_that_mixture_meV_per_atom": 28}, "structure": {"cell": {"a": 6.49, "b": 3.852, "c": 7.509, "beta": 91.28}, "sites": [["Hf", "1a", 0, 0, 0], ["Zr", "1a", 0.4988, 0, 0.1372], ["Zr", "1b", 0.9397, 0.5, 0.6321], ["Ni", "1a", 0.6121, 0, 0.7651], ["Ni", "1b", 0.3223, 0.5, 0.8746], ["Pd", "1a", 0.1011, 0, 0.3844], ["Pd", "1b", 0.8194, 0.5, 0.2559], ["As", "1a", 0.2414, 0, 0.7038], ["As", "1a", 0.6831, 0, 0.4593], ["As", "1b", 0.2217, 0.5, 0.1853], ["As", "1b", 0.6995, 0.5, 0.9287]], "relaxed_in": "r²SCAN", "before_relaxation": {"source": "a calculated one from the Open Quantum Materials Database", "space_group": "Pm", "cell": {"a": 6.513, "b": 3.877, "c": 7.58, "beta": 91.32}, "sites": [["Hf", "1a", 0, 0, 0], ["Zr", "1a", 0.4982, 0, 0.1338], ["Zr", "1b", 0.9365, 0.5, 0.6321], ["Ni", "1a", 0.6105, 0, 0.7625], ["Ni", "1b", 0.318, 0.5, 0.8748], ["Pd", "1a", 0.1021, 0, 0.384], ["Pd", "1b", 0.8202, 0.5, 0.2553], ["As", "1a", 0.2386, 0, 0.7026], ["As", "1a", 0.6794, 0, 0.4564], ["As", "1b", 0.2221, 0.5, 0.1874], ["As", "1b", 0.699, 0.5, 0.9286]]}}, "notes_on_the_results": {"notes": ["Through its 5 As, Hf shares edges with 2 Hf, 4 Zr, 3 Ni and 3 Pd, and corners with 4 Zr, 5 Ni and 3 Pd. Through its 5 As, Zr1 shares edges with 2 Hf, 2 Zr, 3 Ni and 3 Pd, and corners with 4 Hf, 4 Zr (Zr–As–Zr 131 to 137°), 3 Ni and 5 Pd. Through its 5 As, Zr2 shares edges with 2 Hf, 2 Zr, 3 Ni and 3 Pd, and corners with 4 Zr (Zr–As–Zr 131 to 137°), 5 Ni and 3 Pd. Through its 4 As, Ni1 shares edges with 1 Hf, 3 Zr and 2 Ni, and corners with 3 Hf, 5 Zr, 2 Ni (Ni–As–Ni 110°) and 6 Pd. Through its 4 As, Ni2 shares edges with 2 Hf, 3 Zr and 2 Ni, and corners with 2 Hf, 3 Zr, 2 Ni (Ni–As–Ni 109°) and 6 Pd. Through its 4 As, Pd1 shares edges with 1 Hf, 3 Zr and 2 Pd, and corners with 3 Hf, 3 Zr, 6 Ni and 2 Pd (Pd–As–Pd 97°). Through its 4 As, Pd2 shares edges with 2 Hf, 3 Zr and 2 Pd, and corners with 5 Zr, 6 Ni and 2 Pd (Pd–As–Pd 94°).", "No lower state came from starting with parallel spins.", "It has no gap, as the valence and conduction bands overlap, by at least 0.38 eV.", "With spin–orbit coupling it has no gap, as the valence and conduction bands overlap by at least 0.36 eV. Without it there is none, as they overlap by at least 0.38 eV. The two overlaps come from different k-points, so a change in them needn't all be the coupling's."]}, "run_times": {"relaxation_and_ground_state": ["The learned potential PET-OMat, first guess at the structure, which DFT may not use (11 atoms): 8 s on 4 vCPUs (AMD EPYC).", "r²SCAN single point, 2 runs (11 atoms): 17 s (54 k-points, spin-polarised) and 35 s (192 k-points, light settings) on 4 vCPUs.", "r²SCAN single point, 3 runs (11 atoms): from 14 s (192 k-points, spin-polarised, light settings) to 22 s (480 k-points) on 16 vCPUs, summing to 56 s.", "r²SCAN relaxation (11 atoms, 210 k-points, 6 steps): 22 s on 16 vCPUs (AMD EPYC).", "r²SCAN single point with band energies, 3 runs (11 atoms, 240 k-points): from 17 s (bands at 25 k-points) to 59 s (bands at 1,109 k-points) on 16 vCPUs (AMD EPYC), summing to 1.7 min.", "r²SCAN single point with band energies (11 atoms, 240 k-points, bands at 19 k-points): 25 s on 4 vCPUs (AMD EPYC).", "r²SCAN single point with density of states (11 atoms, 96 k-points, 768-point k-mesh for the density of states): 26 s on 16 vCPUs (AMD EPYC).", "r²SCAN+SOC single point with density of states (11 atoms, 96 k-points, 768-point k-mesh for the density of states): 58 s on 16 vCPUs (AMD EPYC).", "r²SCAN+SOC single point with band energies (11 atoms, 96 k-points, bands at 16 k-points): 18 s on 16 vCPUs (AMD EPYC).", "Together these used 81 vCPU-minutes."]}}